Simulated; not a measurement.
{"formula": "BaMoO3", "space_group": "C222_1", "property": "magnetic ordering temperature, exchange couplings and magnons", "method": {"name": "r²SCAN linear response, with a classical Monte Carlo", "program": "The DFT code and UppASD 6.0.2"}, "notes": ["The spins are turned slightly, with all the electrons free to relax, and the energy is mapped on E = −Σ J e·e over pairs of unit vectors, so a positive J favours parallel spins.", "The magnons are from linear spin-wave theory without anisotropy.", "The response leaves out the U with which the crystal was relaxed.", "The Curie–Weiss temperature is much rougher than an ordering temperature, and can have the wrong sign where couplings compete.", "A coupling's neighbours are the number of such pairs that an atom of its first site has, on average.", "With the same couplings, quantum spins S would have mean-field and Curie–Weiss temperatures (S + 1)/S times as large as these classical ones.", "The remaining notes are on the crystal's structure and ground state.", "The gap in r²SCAN+U may be too narrow, but a U on Mo or W can also open a gap in a crystal that is really a metal.", "r²SCAN+U can choose the wrong magnetic order, or give one to a crystal that really has none.", "With a U, an order of the d orbitals can distort a crystal far more than it really does."], "caution": "Some of these results are doubtful; see the notes after them.", "values": {"neel_temperature_K": 224, "mean_field_temperature_K": 317, "curie_weiss_temperature_K": -120, "model_keeps_the_order": true, "magnon_bandwidth_meV": 188, "fastest_magnon_speed_km_per_s": 53, "slowest_magnon_speed_km_per_s": 18, "mean_spins_with_what_they_induce_μB": {"Mo": 1.3}, "chief_couplings": [{"pair": "Mo–Mo", "distance_Å": 2.64, "neighbours": 1, "spins": "opposed", "J_meV": -6.3}, {"pair": "Mo–Mo", "distance_Å": 3.98, "neighbours": 1, "spins": "parallel", "J_meV": 24.1}, {"pair": "Mo–Mo", "distance_Å": 4.07, "neighbours": 2, "spins": "opposed", "J_meV": -9.2}, {"pair": "Mo–Mo", "distance_Å": 5.85, "neighbours": 2, "spins": "opposed", "J_meV": -8.5}, {"pair": "Mo–Mo", "distance_Å": 5.85, "neighbours": 2, "spins": "opposed", "J_meV": -1.3}, {"pair": "Mo–Mo", "distance_Å": 5.87, "neighbours": 2, "spins": "opposed", "J_meV": -4.8}, {"pair": "Mo–Mo", "distance_Å": 5.93, "neighbours": 2, "spins": "parallel", "J_meV": 3.5}, {"pair": "Mo–Mo", "distance_Å": 5.93, "neighbours": 2, "spins": "parallel", "J_meV": -2.7}]}, "structure": {"cell": {"a": 5.899, "b": 10.099, "c": 9.685}, "sites": [["Ba", "4a", 0.0025, 0, 0], ["Ba", "4b", 0, 0.6729, 0.25], ["Mo", "8c", 0.0001, 0.3361, 0.3862], ["O", "4a", 0.5036, 0, 0], ["O", "4b", 0, 0.182, 0.25], ["O", "8c", 0.2337, 0.4132, 0.2568], ["O", "8c", 0.247, 0.2509, 0.0056]], "relaxed_in": "r²SCAN+U (U = 2.7 eV on Mo)", "starting_structure": "a calculated one from the Open Quantum Materials Database"}, "ground_state": {"method": "r²SCAN+U", "program": "dft", "energy_above_hull_meV_per_atom": 73, "magnetic_order": "antiferromagnetic"}, "notes_on_the_results": {"notes": ["In this calculation it is an insulator, with a gap of 0.20 eV. That is judged on a k-mesh, between whose points so narrow a gap may close.", "All of one atom's couplings add up to: Mo +82.1 meV. In such a sum each counts as positive where it favours this order. The model fades them out between 7 and 14 Å, and each sum is of the faded ones, though the chief couplings are given whole. In the model, parallel spins lie 57 meV per spin above this order, with the structure held.", "In the model this order is stable against every small turn, so no spiral, canting or other order lies lower.", "The response is on a k-mesh of 54 points, with a smearing of 0.05 eV. The DFT code warned that this smearing is too wide for a gap on that mesh, so the couplings may be far from those at 0 K.", "Moments on 4d and 5d elements, here Mo, often shrink when they're turned far, which this model leaves out.", "The remaining notes are on the crystal's structure and ground state.", "The crystal's relaxation began in space group P6_3/mmc with 20 atoms in the primitive cell, and didn't keep that symmetry.", "The crystal lies 73 meV per atom above another structure of this formula, one built by analogy with a form of SrMoO₃, in space group P4/mmm.", "Another structure of this formula, one from the Materials Project in space group P4/mmm, lies 54 meV per atom below the crystal.", "A U works against bonds between atoms of Mo or W, and favours moments in their place: in our tests with r²SCAN, it removed the pairs of MoO₂'s measured structure, and took the real La₂Mo₂O₇ from 9 to 67 meV per atom above the hull. This crystal has such bonds, so its energy above the hull is probably too high. Here such atoms have moments and lie near enough to bond, so those moments, the structure and any gap may be false."]}, "run_times": {"this_property": ["r²SCAN single point (40 atoms, 24 k-points, spin-polarised, light settings): 1.8 min on 16 vCPUs (AMD EPYC).", "r²SCAN single point with exchange couplings (40 atoms, 54 k-points, spin-polarised): 7.9 min on 16 vCPUs (Intel Xeon).", "UppASD, classical Heisenberg Monte Carlo temperature scan with the model's ground state and spin waves (8 spins and 624 couplings per cell, supercells of some thousands of spins): 2.2 min on 2 vCPUs (AMD EPYC).", "Together these used 2.7 vCPU-hours."]}}